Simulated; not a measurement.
{"formula": "MgPd6Bi", "space_group": "P4/mmm", "property": "orbital make-up of the electronic states", "method": {"name": "r²SCAN, with Löwdin's projections of the states", "program": "our DFT code", "known_error": "In our tests on 61 crystals, our DFT code and VASP agreed within 0.05 eV on a centre and 1 point on a share nine times in ten, but another choice of orbitals often changes a share by 10 to 60% of itself, and typically moves a centre by 0.1 eV, or by 0.3 for an early metal's d and 0.7 for a metal's p."}, "notes": ["Our DFT code projects the states on free atoms' orbitals, made orthogonal by Löwdin's method, and our own script averages over energy, so counts and shares are approximate.", "A shell's centre is the mean energy of the middle 80% of its filled states, over all its element's atoms, and its marks are the means around their 10% and 90% points. Its count includes its share of the bonds, so a formally empty shell has one too.", "Energies are from the Fermi level, and states are counted down to −12 eV, or −17 for Bi 6s and Bi 6p. A shell may have gaps between its marks, so its centre is a mean and needn't be a level. Weight in a distant band can pull a mark far out, and the centre too.", "Densities of states are of both spins, and are converged to about 5%, except beside narrow peaks and in dips. Those at the Fermi level are averaged over about 0.1 eV, so beside a steep edge they take in its tail.", "The rest of the states lies in shells that aren't named, such as most elements' outer s, or in no orbital, as between the atoms. Most metals' empty p shells aren't projected on, so their neighbours' counts and shares take in part of that weight.", "These states are calculated without spin–orbit coupling, which would split Bi 6p."], "structure": {"cell": {"a": 5.653, "c": 4.05}, "sites": [["Mg", "1a", 0, 0, 0], ["Pd", "2f", 0, 0.5, 0], ["Pd", "4k", 0.2438, 0.2438, 0.5], ["Bi", "1c", 0.5, 0.5, 0]], "relaxed_in": "r²SCAN", "starting_structure": "a calculated one from the Alexandria database"}, "values": {"filled_shells": {"Pd 4d": {"electrons_per_atom": 9.4, "centre_eV": -2.52, "lower_mark_eV": -4.3, "upper_mark_eV": -0.8}, "Bi 6s": {"electrons_per_atom": 1.7, "centre_eV": -11.13, "lower_mark_eV": -12.4, "upper_mark_eV": -1.9}, "Bi 6p": {"electrons_per_atom": 2.9, "centre_eV": -4.63, "lower_mark_eV": -6.0, "upper_mark_eV": -1.7}}, "states_at_the_fermi_level_per_eV_per_atom": 0.52, "mean_states_per_eV_per_atom_in_ranges_from_the_fermi_level": {"−1.5 to 0 eV": 1.28, "−0.3 to 0 eV": 0.85, "0 to 0.3 eV": 0.29, "0 to 1.5 eV": 0.32}, "shares_at_the_fermi_level_percent": {"Pd 4d": 72, "Bi 6p": 6, "the rest": 21}, "states_at_the_fermi_level_per_eV_per_atom_of_its_element": {"Pd 4d": 0.5, "Bi 6s": 0.016, "Bi 6p": 0.26}}, "ground_state": {"method": "r²SCAN", "program": "our DFT code", "energy_above_hull_meV_per_atom": 0, "magnetic_order": "none"}, "notes_on_the_results": {"notes": ["Within 1.5 eV of the Fermi level the density of states, per eV and atom and averaged over about 0.1 eV, is highest (2.29) at the lower end of that range. Within 1.5 eV of the Fermi level it is lowest (0.21) at +0.40 eV."]}, "run_times": {"this_property": ["Our DFT code, r²SCAN single point with density of states (8 atoms, 441 k-points, 2,304-point k-mesh for the density of states): 16 s on 16 vCPUs (AMD EPYC)."]}}